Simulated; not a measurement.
{"material": "amorphous SiO₂/largely crystalline HfO₂ with an oxide layer of 75% Ba and 25% V", "family": "dipole layers between amorphous silica and largely crystalline hafnia", "design": {"dopant": "V", "codopant": "Ba", "share": 75}, "added_cations_1e14_per_cm2": {"Ba": 5.44, "V": 1.81}, "method": "Learned potentials made this structure. NEP89 quenched the two films, and PET-MAD relaxed them, and then, with every mass set to 25 u, melted the middle of the stack at 5000 K, held it at 3200 K for 4.5 ps, cooled it to 1400 K in 9 ps and then to 100 K, and relaxed it. r²SCAN at 500 eV (PAW, Γ point, dipole correction) then relaxed it for up to 12 steps, towards 0.12 eV/Å. Atoms tagged 0 stayed where the potentials put them, and those tagged 2 moved as one body. The undoped stacks' and crystalline oxides' values were calculated beforehand in the DFT code, with the same PAW files. A threshold shift is the vacuum step of a blank, which is the same stack with a layer of HfO₂, less this stack's.", "check_against_measurements": "This method missed its check: for six elements, differences between mean shifts were 0.32 V off, where 0.25 was allowed and predicting no change gives 0.44. That supports a large change's direction, and not its size. The other quantities are unchecked. No measured shift was compared for Ba. No measured shift was compared for V.", "limits": "There is no silicon channel, gate metal or fixed charge, and the layer was put at the interface by hand. The potentials have no explicit long-range electrostatics. PET-MAD's energies favour large dipoles more than r²SCAN's do, so it probably exaggerates differences between layers. The slab's free faces can set its gap. The melt's height is fixed by an assumed volume for each oxide, which the added thickness mostly repeats.", "note": "This is one small glass. Its step scatters from glass to glass by 0.6 to 1.2 V, depending on the layer, so only the mean of many is a prediction. A state's shares are as the DFT code divides it among the atoms, and another division would give other shares.", "zero_of_the_shifts": "The blank only adds HfO₂ to HfO₂, which should shift nothing, yet its vacuum step lies 0.26 ± 0.05 V from that of the stack with no layer, for an unknown cause. So the zero of these shifts is unsure by about that much, and those from the blank were mostly more negative than the measured ones.", "threshold_shift_of_all_cells_V": {"mean": -1.229, "standard_error": 0.091, "cells": 128, "mean_from_the_stack_with_no_layer": -0.965}, "r2SCAN": {"vacuum_step_hafnia_less_silica_eV": 0.857, "slab_gap_eV": 2.14, "highest_filled_state_shares": {"Si": 0.0, "O": 0.95, "Hf": 0.05, "Ba": 0.0, "V": 0.0}, "lowest_empty_state_shares": {"Si": 0.0, "O": 0.24, "Hf": 0.03, "Ba": 0.0, "V": 0.73}, "threshold_shift_V": -3.259, "largest_force_left_eV_per_angstrom": 0.112, "dopants": {"Ba": {"effective_coordination_number": 5.72, "oxygen_bond_angstrom": 2.723, "share_of_its_oxygens_on_Si": 0.58, "share_of_its_oxygens_on_Hf": 0.42}, "V": {"effective_coordination_number": 4.77, "oxygen_bond_angstrom": 1.789, "share_of_its_oxygens_on_Si": 0.1, "share_of_its_oxygens_on_Hf": 0.7}}, "Si_O_Si_bridges": 43, "oxygens_on_one_Si": 10, "O_O_bonds": 0}, "structure_from_the_learned_potentials": {"cell_angstrom": [10.5, 10.5, 29.0], "elements": "Si O O O O O Si Si Si O O Si O O O O Si O Si O O Si Si O O O Si O O Si O O Si Si O Si O Si O O Si Si Si O O O O O Si O O O O O O O O O Si O O O Si O Si O Si O O O Si O Hf Hf Hf O O O O O O O O O O O O Hf Hf Hf O O Hf Hf Hf O Hf Hf O Hf Hf O O O O O Hf O O O Hf Hf O Hf O O O Hf O Hf O O O O O O O O Hf O O O O O O Hf Hf Hf O Hf O O O O O Ba V O V O Ba Ba O Ba O O O O Ba O O O Ba", "tags": "1110001011101001010110000001010001111000110010010101001010110110100101012222112221122111111211222121212111221111211122122111122222122121222111221111111111111111111", "positions_angstrom": [[7.433, 9.336, 13.573], [8.601, 8.272, 13.663], [4.046, 0.562, 9.569], [1.648, 9.165, 5.473], [3.771, 7.743, 5.095], [7.476, 1.032, 5.736], [0.729, 5.64, 15.602], [8.667, 5.42, 8.149], [5.272, 8.225, 12.293], [2.427, 10.265, 14.448], [1.809, 6.52, 10.784], [5.131, 8.196, 5.882], [0.433, 0.443, 12.69], [7.151, 5.95, 8.029], [3.136, 3.356, 7.038], [0.149, 2.882, 12.022], [9.757, 3.975, 6.127], [2.352, 9.22, 10.896], [4.71, 3.02, 7.01], [4.032, 4.974, 10.596], [1.82, 4.243, 9.309], [0.182, 9.459, 6.089], [2.316, 7.725, 5.791], [6.136, 0.165, 7.758], [9.752, 8.157, 5.752], [8.655, 4.036, 7.315], [6.038, 0.501, 6.199], [2.931, 0.944, 12.013], [9.465, 2.635, 5.322], [1.126, 3.542, 13.157], [4.958, 1.707, 6.072], [1.26, 6.576, 5.372], [10.224, 6.617, 5.937], [3.539, 10.381, 10.983], [0.845, 7.027, 14.781], [2.478, 4.933, 10.667], [7.754, 5.474, 13.705], [5.891, 5.716, 7.04], [1.317, 1.88, 8.34], [0.708, 3.971, 6.844], [5.458, 1.165, 8.998], [2.899, 7.686, 11.016], [0.189, 0.71, 8.499], [9.818, 6.382, 7.508], [6.097, 1.998, 12.457], [0.458, 9.828, 7.665], [9.933, 0.17, 5.373], [8.838, 5.543, 9.743], [9.016, 1.282, 6.09], [1.923, 2.33, 13.907], [6.062, 6.858, 5.866], [10.444, 0.654, 10.106], [9.345, 1.273, 7.71], [4.539, 5.926, 7.932], [3.914, 7.672, 9.741], [2.402, 7.455, 7.402], [8.593, 1.62, 11.647], [9.585, 5.311, 5.199], [1.937, 0.752, 13.33], [3.765, 7.527, 12.41], [4.741, 8.423, 7.453], [5.882, 8.66, 13.742], [10.168, 1.373, 11.592], [5.104, 2.772, 8.555], [7.069, 1.064, 11.675], [5.697, 9.625, 5.376], [1.774, 3.389, 7.909], [2.014, 4.458, 12.173], [5.662, 4.224, 6.441], [2.14, 5.284, 16.37], [3.788, 7.325, 8.208], [6.658, 1.0, 10.05], [4.333, 4.276, 23.465], [7.833, 9.529, 23.483], [6.082, 1.612, 22.368], [7.833, 0.497, 22.091], [2.606, 4.405, 19.873], [4.12, 1.977, 18.283], [6.084, 8.234, 23.852], [4.334, 3.023, 21.88], [7.836, 8.278, 21.898], [7.803, 2.014, 18.164], [4.363, 7.198, 18.14], [6.08, 5.424, 23.898], [6.079, 0.178, 23.904], [6.428, 5.943, 16.317], [6.052, 1.878, 20.175], [2.605, 5.898, 18.395], [4.308, 8.496, 19.744], [6.078, 5.912, 18.362], [7.48, 3.364, 15.461], [4.333, 0.496, 22.083], [7.726, 1.482, 16.003], [0.785, 3.407, 19.833], [4.332, 9.53, 23.48], [0.832, 0.497, 22.084], [0.832, 4.278, 23.47], [7.796, 3.252, 19.761], [4.335, 8.276, 21.897], [5.957, 0.598, 18.51], [7.831, 4.276, 23.469], [6.291, 7.331, 11.461], [2.583, 0.18, 23.901], [7.775, 9.988, 18.211], [1.442, 7.54, 17.969], [0.631, 5.101, 18.619], [2.584, 6.866, 22.377], [9.579, 2.984, 23.844], [0.892, 2.061, 18.365], [9.504, 0.772, 16.534], [4.335, 3.342, 19.739], [0.918, 8.473, 19.674], [9.586, 8.236, 23.854], [7.835, 8.55, 19.714], [9.53, 1.906, 20.225], [8.005, 4.757, 18.242], [7.833, 5.752, 22.085], [9.582, 1.615, 22.372], [7.371, 9.974, 12.037], [9.584, 6.867, 22.378], [2.584, 5.425, 23.898], [2.621, 7.087, 20.218], [9.615, 9.564, 19.916], [9.72, 6.989, 20.025], [2.574, 1.917, 20.328], [2.584, 2.985, 23.836], [0.828, 3.024, 21.886], [9.584, 0.18, 23.905], [2.583, 1.613, 22.367], [7.832, 3.024, 21.883], [4.389, 4.678, 18.059], [9.582, 5.425, 23.898], [0.834, 5.749, 22.084], [2.565, 9.655, 20.142], [0.833, 8.275, 21.896], [9.644, 0.674, 18.532], [0.833, 9.531, 23.479], [6.083, 6.867, 22.376], [6.082, 2.982, 23.837], [2.519, 0.659, 18.776], [6.11, 7.103, 20.12], [6.108, 4.421, 19.853], [4.334, 5.749, 22.08], [2.583, 8.237, 23.85], [6.032, 9.601, 19.968], [9.558, 8.567, 16.057], [9.423, 5.736, 18.573], [0.469, 4.474, 14.334], [6.806, 4.905, 14.964], [9.918, 5.812, 16.631], [3.246, 8.191, 15.555], [9.782, 6.427, 12.429], [4.176, 9.956, 18.22], [3.987, 2.975, 15.81], [8.067, 7.185, 18.213], [0.882, 10.038, 18.219], [4.879, 9.61, 11.474], [7.658, 0.022, 14.622], [6.196, 4.493, 11.602], [5.895, 1.027, 16.537], [5.323, 4.557, 14.258], [9.455, 4.433, 20.059], [7.234, 8.441, 9.565]]}, "structure_after_r2SCAN": {"cell_angstrom": [10.5, 10.5, 29.0], "elements": "Si O O O O O Si Si Si O O Si O O O O Si O Si O O Si Si O O O Si O O Si O O Si Si O Si O Si O O Si Si Si O O O O O Si O O O O O O O O O Si O O O Si O Si O Si O O O Si O Hf Hf Hf O O O O O O O O O O O O Hf Hf Hf O O Hf Hf Hf O Hf Hf O Hf Hf O O O O O Hf O O O Hf Hf O Hf O O O Hf O Hf O O O O O O O O Hf O O O O O O Hf Hf Hf O Hf O O O O O Ba V O V O Ba Ba O Ba O O O O Ba O O O Ba", "tags": "1110001011101001010110000001010001111000110010010101001010110110100101012222112221122111111211222121212111221111211122122111122222122121222111221111111111111111111", "positions_angstrom": [[7.664, 9.07, 13.135], [8.767, 7.951, 13.06], [4.071, 0.489, 9.503], [1.648, 9.165, 5.473], [3.771, 7.743, 5.095], [7.476, 1.032, 5.736], [0.997, 5.405, 15.221], [8.667, 5.42, 8.149], [5.356, 8.09, 12.096], [2.651, 10.099, 14.237], [1.898, 6.395, 10.778], [5.131, 8.196, 5.882], [0.466, 0.292, 12.623], [7.151, 5.95, 8.029], [3.136, 3.356, 7.038], [0.286, 2.728, 11.818], [9.757, 3.975, 6.127], [2.358, 9.142, 10.896], [4.71, 3.02, 7.01], [4.152, 4.926, 10.426], [1.841, 4.242, 9.277], [0.182, 9.459, 6.089], [2.316, 7.725, 5.791], [6.136, 0.165, 7.758], [9.752, 8.157, 5.752], [8.655, 4.036, 7.315], [6.038, 0.501, 6.199], [2.947, 0.897, 11.875], [9.465, 2.635, 5.322], [1.269, 3.333, 12.981], [4.958, 1.707, 6.072], [1.26, 6.576, 5.372], [10.224, 6.617, 5.937], [3.569, 10.288, 10.915], [1.053, 6.787, 14.39], [2.621, 4.847, 10.603], [7.961, 5.068, 13.234], [5.891, 5.716, 7.04], [1.317, 1.88, 8.34], [0.708, 3.971, 6.844], [5.462, 1.166, 8.991], [2.918, 7.614, 11.021], [0.189, 0.71, 8.499], [9.818, 6.382, 7.508], [6.08, 1.683, 12.542], [0.458, 9.828, 7.665], [9.933, 0.17, 5.373], [8.857, 5.441, 9.723], [9.016, 1.282, 6.09], [1.976, 2.134, 13.801], [6.062, 6.858, 5.866], [10.393, 0.539, 10.067], [9.345, 1.273, 7.71], [4.539, 5.926, 7.932], [3.889, 7.66, 9.723], [2.402, 7.455, 7.402], [8.618, 1.559, 11.697], [9.585, 5.311, 5.199], [1.991, 0.581, 13.217], [3.855, 7.428, 12.348], [4.741, 8.423, 7.453], [6.127, 8.473, 13.467], [10.183, 1.242, 11.564], [5.104, 2.772, 8.555], [7.108, 0.942, 11.642], [5.697, 9.625, 5.376], [1.774, 3.389, 7.909], [2.233, 4.219, 12.048], [5.662, 4.224, 6.441], [2.441, 4.968, 15.82], [3.788, 7.325, 8.208], [6.667, 1.151, 10.033], [4.675, 3.735, 22.874], [8.175, 8.988, 22.893], [6.424, 1.071, 21.778], [8.175, -0.044, 21.5], [2.966, 3.872, 19.299], [4.496, 1.434, 17.66], [6.426, 7.693, 23.262], [4.676, 2.482, 21.29], [8.178, 7.737, 21.307], [8.108, 1.53, 17.598], [4.695, 6.67, 17.597], [6.422, 4.882, 23.307], [6.421, -0.364, 23.314], [6.761, 5.702, 15.796], [6.39, 1.357, 19.582], [2.977, 5.35, 17.832], [4.625, 7.969, 19.177], [6.429, 5.42, 17.856], [7.441, 3.002, 15.052], [4.675, -0.045, 21.492], [8.076, 1.156, 15.533], [1.14, 2.888, 19.256], [4.674, 8.989, 22.889], [1.174, -0.044, 21.493], [1.174, 3.736, 22.88], [8.126, 2.763, 19.2], [4.677, 7.735, 21.306], [6.276, 0.071, 17.932], [8.173, 3.735, 22.878], [6.274, 7.212, 11.142], [2.925, -0.361, 23.31], [8.12, 9.495, 17.657], [1.851, 7.06, 17.422], [0.983, 4.558, 18.048], [2.926, 6.325, 21.787], [9.921, 2.443, 23.253], [1.241, 1.551, 17.787], [9.846, 0.368, 15.984], [4.689, 2.807, 19.138], [1.282, 7.974, 19.099], [9.928, 7.695, 23.263], [8.144, 8.078, 19.173], [9.869, 1.396, 19.632], [8.325, 4.26, 17.686], [8.175, 5.21, 21.494], [9.924, 1.074, 21.782], [7.464, 9.817, 11.647], [9.926, 6.326, 21.788], [2.926, 4.884, 23.308], [2.96, 6.568, 19.645], [9.965, 9.036, 19.319], [10.096, 6.464, 19.446], [2.936, 1.392, 19.721], [2.926, 2.444, 23.245], [1.17, 2.483, 21.296], [9.926, -0.362, 23.314], [2.925, 1.072, 21.776], [8.174, 2.483, 21.293], [4.762, 4.15, 17.479], [9.924, 4.884, 23.308], [1.176, 5.208, 21.494], [2.91, 9.164, 19.547], [1.175, 7.734, 21.306], [10.019, 0.177, 17.967], [1.175, 8.99, 22.889], [6.425, 6.326, 21.786], [6.424, 2.441, 23.247], [2.866, 0.157, 18.164], [6.41, 6.603, 19.577], [6.44, 3.914, 19.328], [4.676, 5.208, 21.489], [2.925, 7.696, 23.26], [6.337, 9.102, 19.385], [9.61, 8.13, 15.619], [9.768, 5.24, 18.094], [0.513, 4.268, 14.048], [6.961, 4.598, 14.504], [10.209, 5.54, 16.257], [3.43, 7.878, 15.348], [9.99, 6.052, 12.121], [4.498, 9.404, 17.593], [4.592, 2.219, 15.009], [8.319, 6.688, 17.745], [1.229, 9.527, 17.614], [4.91, 9.525, 11.389], [8.081, -0.24, 14.084], [6.38, 4.366, 11.239], [6.309, 0.437, 15.943], [5.467, 4.388, 13.775], [9.799, 3.928, 19.512], [7.397, 8.44, 9.446]]}, "run_times": ["melt and quench of 2 cells with the learned potential PET-MAD, 64 runs (163 atoms): 2,195 to 5,053 s each on 4 vCPUs (AMD EPYC, Intel Xeon).", "r²SCAN relaxation, 128 runs (163 atoms): 127 to 901 s each on 16 vCPUs (AMD EPYC, Intel Xeon).", "HSE06 single point, 4 runs (163 atoms): 440 to 866 s each on 16 vCPUs (AMD EPYC, Intel Xeon)."]}